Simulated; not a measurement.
{"material": "amorphous As₄₇Ge₉Te₄₄", "nominal_atomic_percent": {"As": 47.0, "Ge": 9.0, "Te": 44.0}, "how_its_cells_were_made": "A learned potential (a NEP) cooled 6 melts of about 100 atoms (starting temperature 1200 K) at 0.7 K/ps, under 0.3 GPa, and another, PET-MAD, annealed them. VASP, in r²SCAN+rVV10 without spin, then relaxed each glass's atoms and volume at 0 K. The melts were cooled under a load, which was chosen to bring six trial glasses near their measured densities. So fast a quench leaves more disorder than a real glass has, and the composition may really crystallise or unmix.", "cells": 6, "density": {"method": "The volume that VASP's r²SCAN+rVV10 gave after the learned potential's quench.", "known_error": "It was about 4% under the measured density in 32 chalcogenide glasses and films.", "g_per_cm3": 5.23}, "thermal_conductivity": {"method": "Calculated by the harmonic theory of Allen and Feldman, in r²SCAN+rVV10 without spin, by our plane-wave PAW DFT code. That relaxed each cell's atoms again at its volume, to 0.003 eV/Å, and found its force constants by perturbation theory, at 300 eV and Γ. They were interpolated to 4×4×4 wavevectors, with the long-ranged forces of the Born charges. Those forces are left out in cells 2, 5 and 6, where the filled and empty levels at that k-point, which may be a defect's, lie within 0.5 eV, and the levels there are smeared by 0.05 eV. A mode's diffusivity sums its couplings to the others by the heat flux, and we gave that sum's delta function a Gaussian's standard deviation of 0.33 to 0.37 meV, which is four spacings of the lower half of the modes. The modes have Bose–Einstein statistics, and the structure is frozen at every temperature. Anharmonicity, the long free paths of sound waves, any electrons' heat and a film's interfaces are left out.", "known_error": "It usually reads low, and it failed its check on changes. For about 35 chalcogenide glasses and films at room temperature, it gave a median of about 0.75 of the measured value, and 0.6 to 1.15 for eight in ten. Most bulk selenides read about 0.7, as did Ge₂Sb₂Te₅, the best-measured film, while one laboratory's films and two Te-rich glasses mostly read high. It followed the changes among bulk Ge–Ga–Se glasses, but among like tellurides it did worse than assuming none. Other temperatures are unchecked, and many such glasses soften or crystallise below 600 K.", "numerical_tests": "In tests on about ten chalcogenide cells, another k-point moved the value at 300 K by up to 4%, and the recommended 500 eV by about 1% at most. Leaving out the Born charges' forces lowered it by 2 to 6%. VASP's force constants, with our own sum, gave 7% more in one cell. Twice the atoms moved GeSe₂'s by −1 ± 3%.", "cautions": ["Some of these results are doubtful; see the notes after them."], "at_300_k_w_per_m_k": 0.135, "its_standard_error_over_the_cells": 0.005, "by_cell_at_300_k_w_per_m_k": {"1": 0.123, "2": 0.14, "3": 0.132, "4": 0.12, "5": 0.145, "6": 0.148}, "thermal_diffusivity_at_300_k_mm2_per_s": 0.105, "by_temperature_w_per_m_k": {"100 K": 0.125, "150 K": 0.131, "200 K": 0.133, "250 K": 0.134, "300 K": 0.135, "400 K": 0.135, "500 K": 0.136, "600 K": 0.136}, "notes_on_the_results": {"cautions": ["In cell 2, some interpolated modes away from Γ are imaginary, and are left out."]}}, "minimum_thermal_conductivity": {"method": "Cahill and Pohl's formula, for comparison, with the speeds of sound from Voigt's averages of VASP's r²SCAN+rVV10 elastic constants. For those a learned potential proposed how the ions follow a strain.", "known_error": "It reads high. For about 35 chalcogenides, the value at 300 K was a median 1.3 times the measured one, and 1.1 to 2.1 for eight in ten. Such cells' Young's moduli average about 14% under the measured ones, so the speeds are probably a little low.", "longitudinal_and_transverse_speeds_km_per_s": [2.35, 1.26], "at_300_k_w_per_m_k": 0.27, "at_high_temperature_w_per_m_k": 0.27}, "thermodynamics": {"method": "Our harmonic sums over the same r²SCAN+rVV10 modes of our DFT code, at constant volume.", "known_error": "They weren't checked against measurements. They leave out anharmonicity, expansion, the glass transition and the configurational entropy.", "heat_capacity_j_per_g_k": {"100 K": 0.19, "150 K": 0.22, "200 K": 0.234, "250 K": 0.241, "300 K": 0.245, "400 K": 0.249, "500 K": 0.251, "600 K": 0.252}, "vibrational_entropy_at_300_k_j_per_k_and_mole_of_atoms": 44.2, "zero_point_energy_mev_per_atom": 23.2}, "vibrations": {"method": "Our sums over the same harmonic r²SCAN+rVV10 modes and Allen–Feldman diffusivities of our DFT code, with the cells pooled. A participation ratio is 1 where all atoms share a mode's energy equally.", "known_error": "They weren't checked against measurements. In four cells of various glasses, VASP's wavenumbers agreed within about 5 cm⁻¹ (root mean square). So small a cell describes the lowest band poorly, and overstates a localised mode's participation ratio.", "columns": ["per cent of the modes", "their mean diffusivity in mm²/s", "per cent of the conductivity at 300 K", "their mean participation ratio at Γ", "per cent of the infrared intensity at Γ, by the Born charges of cells 1, 3 and 4"], "by_wavenumber_per_cm": {"0 to 20": [2.8, 0.458, 12.8, 0.31, 0.8], "20 to 40": [10.3, 0.267, 27.1, 0.4, 3.5], "40 to 60": [13.3, 0.19, 24.9, 0.42, 6.0], "60 to 80": [12.8, 0.135, 16.9, 0.44, 6.5], "80 to 100": [9.7, 0.091, 8.6, 0.37, 6.5], "100 to 120": [5.7, 0.042, 2.3, 0.24, 5.2], "120 to 140": [3.6, 0.022, 0.7, 0.13, 8.4], "140 to 160": [3.6, 0.013, 0.4, 0.09, 7.7], "160 to 180": [5.0, 0.014, 0.6, 0.09, 12.3], "180 to 200": [9.3, 0.021, 1.8, 0.14, 17.1], "200 to 220": [10.0, 0.021, 1.9, 0.16, 11.1], "220 to 240": [8.4, 0.019, 1.4, 0.12, 8.0], "240 to 260": [4.8, 0.01, 0.4, 0.07, 5.2], "260 to 280": [0.8, 0.005, 0.0, 0.04, 1.7]}}, "dielectric_response": {"method": "Perturbation theory in r²SCAN+rVV10 by our DFT code, on one shifted k-point, with the ions' part from the harmonic modes at Γ. One soft mode can dominate that part in a cell, so these are medians over cells 1, 3 and 4.", "known_error": "These weren't checked against measurements, and defect levels in a quenched cell's gap can inflate them. In 99 chalcogenide cells the electronic constant was a median 6% above that of a method in VASP, and the static one 9%. In cells 1, 3 and 4, the program warned that the k-points may be too few for this response.", "electronic_dielectric_constant": 14.1, "static_dielectric_constant": 22.1, "mean_born_charges_e": {"As": 0.43, "Ge": 1.98, "Te": -0.87}}, "run_times": ["r²SCAN+rVV10 relaxation, perturbation theory with a field and Allen–Feldman sums in our DFT code, 3 runs (98 to 102 atoms): 1,082 to 2,994 s each on 16 vCPUs (AMD EPYC).", "r²SCAN+rVV10 relaxation, perturbation theory and Allen–Feldman sums in our DFT code, 3 runs (98 to 102 atoms): 963 to 2,901 s each on 16 vCPUs (AMD EPYC)."]}